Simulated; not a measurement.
{"formula": "Sr2NiTiO6", "space_group": "Fm-3m", "property": "orbital make-up of the electronic states", "method": {"name": "r²SCAN+U (U = 2.4 eV on Ni and 1.4 eV on Ti), with Löwdin's projections of the states", "program": "our DFT code", "known_error": "In our tests on eleven compounds of Cr to Ni, VASP's U, which acts on other orbitals than our DFT code's, gave the d states 1 to 9 points more of the valence edge, in one made the lowest empty state another band's, and moved the d states' centre up by up to 0.4 eV and the anion's p down by up to 0.6 in the five where those were compared, while another choice of orbitals often changes a share by 10 to 60% of itself."}, "notes": ["Our DFT code projects the states on free atoms' orbitals, made orthogonal by Löwdin's method, and our own script averages over energy, so counts and shares are approximate.", "A shell's centre is the mean energy of the middle 80% of its filled states, over all its element's atoms, and its marks are the means around their 10% and 90% points. Its count includes its share of the bonds, so a formally empty shell has one too.", "What a shell has below the lowest energy that is counted, as in the 2s bands of N, O and F, is left out, so its count can be short.", "Energies are from the valence-band top, and states are counted down to −12 eV. A shell may have gaps between its marks, so its centre is a mean and needn't be a level. Weight in a distant band can pull a mark far out, and the centre too.", "The U lowers the filled states of the shell that it acts on and raises the empty ones, so these figures depend on its size.", "The shares of the highest filled and the lowest empty state are means over any states that are degenerate with them. Those within 0.3 eV can differ, since a flatter band nearby can outweigh that state.", "The rest of the states lies in shells that aren't named, such as most elements' outer s, or in no orbital, as between the atoms. Most metals' empty p shells aren't projected on, so their neighbours' counts and shares take in part of that weight.", "The empty d shell of Sr is projected on for the shares, and not for the counts.", "The d shell of Sr is wide enough to take in part of the neighbours' states, so its weight in the filled states can be too high.", "The remaining notes are on the crystal's structure and ground state.", "In a compound of low-spin Fe, Co or Ni without moments, the gap in r²SCAN+U can be too wide as well as too narrow."], "values": {"filled_shells": {"Ni 3d": {"electrons_per_atom": 7.9, "centre_eV": -4.42, "lower_mark_eV": -5.3, "upper_mark_eV": -1.5}, "Ti 3d": {"electrons_per_atom": 2.0, "centre_eV": -3.47, "lower_mark_eV": -5.3, "upper_mark_eV": -1.9}, "O 2p": {"electrons_per_atom": 5.0, "centre_eV": -2.41, "lower_mark_eV": -5.1, "upper_mark_eV": -0.6}}, "shares_within_0.3_eV_of_the_valence_band_top_percent": {"O 2p": 98, "Sr 4d": 1, "the rest": 1}, "shares_within_0.3_eV_of_the_conduction_band_bottom_percent": {"Ni 3d": 49, "O 2p": 26, "Ti 3d": 17, "the rest": 7}, "shares_of_the_highest_filled_state_percent": {"O 2p": 99, "the rest": 1}, "shares_of_the_lowest_empty_state_percent": {"Ni 3d": 53, "Ti 3d": 21, "O 2p": 18, "Sr 4d": 1, "the rest": 7}}, "structure": {"cell": {"a": 7.644}, "sites": [["Sr", "8c", 0.25, 0.25, 0.25], ["Ni", "4a", 0, 0, 0], ["Ti", "4b", 0.5, 0.5, 0.5], ["O", "24e", 0.2453, 0, 0]], "relaxed_in": "r²SCAN+U (U = 2.4 eV on Ni and 1.4 eV on Ti)", "starting_structure": "a calculated one from the Alexandria database"}, "ground_state": {"method": "r²SCAN+U", "program": "our DFT code", "energy_above_hull_meV_per_atom": 68, "magnetic_order": "none"}, "run_times": {"this_property": ["Our DFT code, r²SCAN+U single point with density of states, 2 runs (10 atoms, 7×7×7 k-mesh, 13×13×13 k-mesh for the density of states): 7 s each on 16 vCPUs (AMD EPYC).", "Of these, the runs added for the analysis of the shells (methods run: r²SCAN+U) used 1.9 vCPU-minutes.", "Of these, the runs added for the analysis of the band edges (methods run: r²SCAN+U) used 1.9 vCPU-minutes.", "A calculation may also rest on runs that weren't added for it."]}}